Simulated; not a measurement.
{"subject": "Segregation of In to the coherent interface of Cu(111) with two sheets of h-BN", "series": ["Guests at the coherent interface of Cu(111) with two sheets of h-BN, in which the guest changes", "In at the interfaces of Cu (fcc), in which the other material or the faces that meet changes"], "method": "Plane-wave PAW r²SCAN+rVV10, at a cutoff of 510 eV, with no spin–orbit coupling, zero-point energy or entropy. The periodic cell has 132 sites and one guest for every 0.66 nm² of the interface, 8.7 Å from its images. Its size is fixed, and its second interface, whose atoms are held, is 15.4 Å away across the Cu. The learned potential PET-MAD proposed forms at the interface from 17 starts. r²SCAN+rVV10 relaxed 3 of those forms, mostly the likeliest to be lowest. The perfect crystal, in a cell of 108 sites, was searched likewise. The starts had the guest both on sites and in holes, and an atom that it replaces goes to the perfect crystal. A guest beside a vacancy wasn't tried, and a large one may lie lower there. Nor was it tried on the sites of the BN or inside that, where it may lie lower. Relaxations ran to 0.015 eV/Å, looser than the program's default, on 6 k-points with a Gaussian smearing of 0.25 eV. Each energy is a single point on 37 k-points, at a smearing of 0.15 eV, with a search for lower electronic states, extrapolated to no smearing. In those the program solves a few k-points and interpolates to the rest, which isn't its default, and the search's trials take a coarser mesh. The other cells' meshes are about as dense. The other methods are such single points on r²SCAN+rVV10's lowest structures, scaled to their own volume of Cu: rev-vdW-DF2 (480 eV, lengths × 1.0138) and RPBE+D4 (480 eV, lengths × 0.998). Neighbours are an element's atoms up to 1.25 times as far as its nearest. A segregation energy is a form's energy less that of the guest's lowest form in the perfect crystal, so a negative one means that the interface binds it. Whether the guest would dissolve or precipitate isn't tested.", "known_errors": "In our tests on 6 cases at interfaces, twice the area moved the lowest segregation energy by 0.04 eV on average (8% of the mean size, and at most 0.11 eV), and the change in the work of separation by 0.07 eV on average (8% of the mean size, and at most 0.18 eV). Harder searches on other potentials found a form over 0.05 eV lower, in the bulk or at the interface, in none of 20 random cases, and on the faces in 4 of 20. None of those tests had a compound wire or SiO2. ", "lab_check": "Too few measurements could be compared to pass or fail our segregation energies at interfaces. Against the only one, a loosely measured enthalpy at Al's interface with Al₂O₃, r²SCAN bound the guest too weakly, by 57% of the measured size.", "clean_interface": {"method": "r²SCAN+rVV10", "surface_cells_of_wire_and_partner": [1, 1], "angle_between_their_shortest_lattice_vectors_deg": 0.0, "wire_strain_percent": 0, "partner_principal_strains_percent": [0.7, 0.7], "wire_thickness_A": 15.4, "partner_thickness_A": 6.4, "wire_atoms_in_a_full_layer": 12, "wire_atoms_added_at_the_interface": 0, "wires_outer_layers": [{"atoms": 12, "spacing_from_the_partners_first_layer_A": 3.12}], "pairs_across_the_interface": {"Cu-B": {"shortest_A": 3.44}, "Cu-N": {"shortest_A": 3.13}}, "work_of_separation_J_m2": 0.53, "work_of_parting_one_layer_within_the_wire_J_m2": 3.28, "found_by": "learned potentials' searches over translations and the number of the wire's atoms, with the lowest forms relaxed in r²SCAN+rVV10. The orientation and termination were chosen, and the interface was kept sharp."}, "in_the_perfect_crystal": [{"form": "in place of Cu", "r²SCAN+rVV10": {"site_without_the_guest": {"neighbours": "12 Cu at a mean 2.52 Å", "Voronoi_volume_A3": 11.3}, "guest_to_neighbours_A": {"Cu": [2.6, 2.6, 2.6, 2.6, 2.6, 2.6, 2.6, 2.6, 2.6, 2.6, 2.6, 2.6]}, "guest_Voronoi_volume_A3": 12.5, "largest_move_of_the_host_A": 0.09, "guest_Bader_charge_e": 0.42, "guest_Hirshfeld_moment_muB": 0.0}, "rev-vdW-DF2": {"guest_Hirshfeld_moment_muB": 0.0}, "RPBE+D4": {"guest_Hirshfeld_moment_muB": 0.0}}], "at_the_interface": [{"form": "in place of Cu, 1.6 Å from the plane (the roomiest site)", "such_places_per_nm2": 18.22, "r²SCAN+rVV10": {"site_without_the_guest": {"neighbours": "9 Cu at a mean 2.51 Å, 1 N at a mean 3.13 Å and 6 B at a mean 3.85 Å", "Voronoi_volume_A3": 13.8}, "guest_off_that_site_A": 0.35, "guest_to_neighbours_A": {"Cu": [2.6, 2.6, 2.6, 2.6, 2.6, 2.61, 2.82, 2.83, 2.83], "N": [2.92], "B": [3.25, 3.25, 3.25]}, "guest_Voronoi_volume_A3": 15.8, "largest_move_of_the_host_A": 0.14, "guest_Bader_charge_e": 0.38, "guest_Hirshfeld_moment_muB": 0.0, "segregation_energy_eV": -0.89}, "rev-vdW-DF2": {"guest_Hirshfeld_moment_muB": 0.0}, "RPBE+D4": {"guest_Hirshfeld_moment_muB": 0.0}}, {"form": "in place of Cu, 3.6 Å from the plane (the tightest site)", "such_places_per_nm2": 18.22, "r²SCAN+rVV10": {"site_without_the_guest": {"neighbours": "12 Cu at a mean 2.51 Å", "Voronoi_volume_A3": 11.2}, "guest_to_neighbours_A": {"Cu": [2.59, 2.59, 2.59, 2.59, 2.59, 2.59, 2.61, 2.61, 2.61, 2.63, 2.63, 2.63]}, "guest_Voronoi_volume_A3": 12.5, "largest_move_of_the_host_A": 0.19, "guest_Bader_charge_e": 0.46, "guest_Hirshfeld_moment_muB": 0.0, "segregation_energy_eV": 0.1}}, {"form": "on a site of Cu, whose atom it has pushed into a hole, 1.6 Å from the plane", "such_places_per_nm2": 18.22, "r²SCAN+rVV10": {"site_without_the_guest": {"neighbours": "9 Cu at a mean 2.51 Å, 1 N at a mean 3.13 Å and 6 B at a mean 3.85 Å", "Voronoi_volume_A3": 13.8}, "guest_off_that_site_A": 0.33, "guest_to_neighbours_A": {"Cu": [2.58, 2.6, 2.61, 2.62, 2.63, 2.63, 2.83, 2.84, 2.85], "N": [3.01], "B": [3.33, 3.34, 3.36, 4.14, 4.14]}, "guest_Voronoi_volume_A3": 16.4, "largest_move_of_the_host_but_for_the_pushed_atom_A": 0.33, "guest_Bader_charge_e": 0.36, "guest_Hirshfeld_moment_muB": 0.0, "segregation_energy_eV": 0.29}}], "lowest_form": {"segregation_energy_eV": {"r²SCAN+rVV10": -0.89, "rev-vdW-DF2": -0.81, "RPBE+D4": -0.97}, "agreement": "The methods agree on the sign. In r²SCAN+rVV10, rev-vdW-DF2 and RPBE+D4 the interface binds the guest. They span 0.16 eV, or 16% of the largest."}, "cohesion": {"method": "The cell is parted between its two materials by 13 Å of vacuum, with a dipole correction, and relaxed. The change in the work of separation is the guest's energy on the faces less that in its lowest form at the interface (Rice and Wang's measure), so a positive one strengthens it and a negative one embrittles it. This is ideal brittle parting, with no plasticity, and it matters only as far as the guest gathers there. r²SCAN+rVV10 relaxed 7 of the potential's forms on the faces. The two materials stay joined at the cell's second interface.", "lab_check": "This sort missed its lab check, of the sign of a guest's effect on adhesion. With the guest in the lowest form that counted on either face, r²SCAN (in some cases r²SCAN+rVV10) had the right sign in 12 of 13 cases where it lowers a measured adhesion, and in 6 of 11 where it raises one (3 of 11 before we found values on oxides' faces unsound, and stopped counting them). With the guest kept on the wire's face those were 9 of 13 and 9 of 11. Most of the measurements are loose, and a bare face can be far more reactive than a real one.", "with_the_guest_on_the_face_of_the_wire": {"form": "in place of Cu, 0.7 Å beyond the outermost plane of the face of Cu", "r²SCAN+rVV10": {"site_without_the_guest": {"neighbours": "9 Cu at a mean 2.51 Å"}, "guest_off_that_site_A": 0.69, "guest_to_neighbours_A": {"Cu": [2.64, 2.64, 2.64, 2.64, 2.64, 2.64, 3.06, 3.07, 3.07]}, "largest_move_of_the_host_A": 0.06, "guest_Bader_charge_e": 0.34, "guest_Hirshfeld_moment_muB": 0.0, "change_in_work_function_eV": -0.12, "segregation_energy_eV": -1.26}, "rev-vdW-DF2": {"guest_Hirshfeld_moment_muB": 0.0}, "RPBE+D4": {"guest_Hirshfeld_moment_muB": 0.0}, "change_in_work_of_separation_eV_per_guest": {"r²SCAN+rVV10": -0.37, "rev-vdW-DF2": -0.31, "RPBE+D4": -0.46}, "at_this_coverage": {"r²SCAN+rVV10": {"J_m2": -0.09, "percent_of_the_clean_work": -17.0}}, "agreement": "The methods agree on the sign. In r²SCAN+rVV10, rev-vdW-DF2 and RPBE+D4 it lowers the work of separation of the interface. They span 0.15 eV, or 33% of the largest."}, "with_the_guest_on_the_face_of_the_other_material": {"form": "added, 2.9 Å beyond the outermost plane of the face of BN", "r²SCAN+rVV10": {"guest_to_neighbours_A": {"N": [2.87], "B": [3.18, 3.18, 3.42, 3.86]}, "largest_move_of_the_host_A": 0.04, "guest_Bader_charge_e": 0.2, "guest_Hirshfeld_moment_muB": 0.66, "change_in_work_function_eV": -0.93, "segregation_energy_eV": 1.86}, "rev-vdW-DF2": {"guest_Hirshfeld_moment_muB": 0.63}, "RPBE+D4": {"guest_Hirshfeld_moment_muB": 0.65}, "change_in_work_of_separation_eV_per_guest": {"r²SCAN+rVV10": 2.75, "rev-vdW-DF2": 2.39, "RPBE+D4": 2.08}, "at_this_coverage": {"r²SCAN+rVV10": {"J_m2": 0.67, "percent_of_the_clean_work": 126.2}}, "agreement": "The methods agree on the sign. In r²SCAN+rVV10, rev-vdW-DF2 and RPBE+D4 it raises the work of this parting, which isn't the easiest. They span 0.67 eV, or 24% of the largest."}}, "structure": {"about": "The lowest form at the interface, relaxed in r²SCAN+rVV10, in Å, from the guest outwards. The interface is normal to z.", "cell": [[7.552, 4.36, 0.0], [-7.552, 4.36, 0.0], [-1.259, 0.727, 21.776]], "atoms": "In 0.00 0.00 0.00; Cu -2.58 0.00 -0.37; Cu -1.29 2.23 -0.37; Cu 1.29 2.23 -0.37; Cu -1.29 -2.23 -0.37; Cu 1.29 -2.23 -0.37; Cu 2.58 0.00 -0.37; Cu -1.26 0.73 -2.42; Cu 0.00 -1.46 -2.42; Cu 1.27 0.73 -2.42; N 0.01 -0.01 2.92; B -1.26 0.73 2.90; B 1.27 0.73 2.90; B 0.01 -1.47 2.90; Cu -2.51 -1.45 -2.40; Cu 0.00 2.90 -2.40; Cu 2.51 -1.45 -2.41; N -1.25 2.18 2.88; N -2.51 0.00 2.88; N 1.27 2.18 2.89; N -1.25 -2.19 2.88; N 2.53 0.00 2.88; N 1.27 -2.19 2.88; B 0.01 2.90 2.87; B -2.51 -1.46 2.87; B 2.53 -1.46 2.86; Cu -3.77 -2.18 -0.36; Cu 3.77 -2.18 -0.36; Cu -3.78 0.73 -2.40; Cu 1.26 -3.64 -2.40; Cu 3.79 0.73 -2.40; Cu 0.01 1.45 -4.45; Cu -1.25 -0.73 -4.45; Cu 1.27 -0.73 -4.45; B -2.51 2.90 2.85; B -3.77 0.72 2.85; B 3.79 0.72 2.85; Cu -5.03 0.00 -0.36; Cu 5.04 0.00 -0.36; N -3.77 2.18 2.85; N 0.01 4.35 2.85; N -3.77 -2.19 2.85; Cu -2.52 1.45 -4.45; Cu 2.53 1.45 -4.45; Cu 0.01 -2.92 -4.45; Cu -5.02 -1.45 -2.40; Cu 5.03 -1.45 -2.40; N -5.03 -0.01 2.85; N 5.04 -0.01 2.85; Cu -3.77 -0.73 -4.45; Cu 1.27 3.63 -4.45; Cu -2.51 -2.91 -4.45; Cu 2.52 -2.91 -4.45; Cu 3.78 -0.73 -4.45; B -5.03 -1.46 2.85; B 0.01 -0.01 6.05; N -1.25 0.72 6.04; N 1.27 0.72 6.04; N 0.01 -1.46 6.04; Cu 0.01 0.00 -6.50; B -1.25 2.17 6.05; B -2.51 -0.01 6.05; B 1.27 2.17 6.05; B -1.25 -2.19 6.05; B 2.53 -0.01 6.05; B 1.27 -2.19 6.05; N 0.01 2.90 6.04; N -2.51 -1.46 6.04; N 2.53 -1.46 6.04; Cu 6.30 0.72 -2.40; B -6.29 0.72 2.85; B 6.30 0.72 2.85; Cu -1.25 2.18 -6.50; Cu -2.51 0.00 -6.50; Cu 1.27 2.18 -6.50; Cu -1.25 -2.18 -6.50; Cu 2.52 0.00 -6.50; Cu 1.26 -2.18 -6.50; N -2.51 2.90 6.04; N -3.76 0.72 6.04; N 2.53 2.90 6.04; N 3.79 0.72 6.04; B -3.76 2.17 6.05; B 0.01 4.35 6.05; B 3.79 2.17 6.05; Cu 7.55 0.00 -0.36; Cu 6.30 -0.73 -4.45; Cu -3.77 -2.18 -6.50; Cu 3.78 -2.18 -6.50; B -5.02 -0.01 6.05; B 5.05 -0.01 6.05; Cu -5.03 0.00 -6.49; Cu 5.04 0.00 -6.49; Cu -1.25 0.72 -8.55; Cu 1.27 0.72 -8.55; Cu 0.01 -1.46 -8.55; N -6.28 0.72 6.04; N 6.30 0.72 6.04; Cu 0.01 2.90 -8.55; Cu -2.51 -1.46 -8.55; Cu 2.52 -1.46 -8.55; Cu -1.25 0.72 9.17; Cu 1.27 0.72 9.17; Cu 0.01 -1.46 9.17; Cu -3.77 0.72 -8.54; Cu 2.52 2.90 -8.54; Cu 3.78 0.72 -8.54; Cu 1.26 -3.64 -8.54; Cu 0.01 2.90 9.17; Cu -2.51 -1.46 9.17; Cu 2.53 -1.46 9.17; Cu -2.51 2.90 9.17; Cu -3.76 0.72 9.17; Cu 2.53 2.90 9.17; Cu 3.79 0.72 9.17; Cu 7.56 -0.01 -6.50; Cu 5.04 -1.46 -8.54; Cu 6.30 0.72 -8.54; Cu 0.01 1.45 -10.59; Cu -1.25 -0.73 -10.59; Cu 1.27 -0.73 -10.59; Cu -2.51 1.45 -10.59; Cu 2.53 1.45 -10.59; Cu 0.01 -2.92 -10.59; Cu -6.28 0.72 9.17; Cu 6.30 0.72 9.17; Cu -3.76 -0.73 -10.59; Cu 1.27 3.63 -10.59; Cu 3.79 -0.73 -10.59; Cu 2.53 -2.91 -10.59; Cu 5.05 1.45 -10.59; Cu 6.30 -0.74 -10.59"}, "run_times": ["r²SCAN+rVV10 stresses of the perfect crystal, for its lattice, in the DFT code (1 atoms): 5 s on 16 vCPUs (AMD EPYC).", "relaxations with the learned potential PET-MAD, which propose the guest's sites, 3 runs (108 to 132 atoms): 90 to 359 s each on 16 vCPUs (AMD EPYC, Intel Xeon).", "r²SCAN+rVV10 relaxation, 18 runs (108 to 133 atoms): 99 to 2,140 s each on 8 vCPUs (AMD EPYC, AMD EPYC 9755, Intel Xeon).", "r²SCAN+rVV10 single point, with a search for lower electronic states, in the DFT code, 7 runs (108 to 133 atoms): 532 to 2,123 s each on 16 vCPUs (AMD EPYC, AMD EPYC 9755, Intel Xeon).", "rev-vdW-DF2 stresses of the perfect crystal, for its lattice, in the DFT code (1 atoms): 6 s on 16 vCPUs (AMD EPYC).", "rev-vdW-DF2 single point, with a search for lower electronic states, in the DFT code, 3 runs (108 to 132 atoms): 297 to 1,021 s each on 16 vCPUs (AMD EPYC, AMD EPYC 9755, Intel Xeon).", "RPBE+D4 stresses of the perfect crystal, for its lattice, in the DFT code (1 atoms): 6 s on 16 vCPUs (AMD EPYC).", "RPBE+D4 single point, with a search for lower electronic states, in the DFT code, 3 runs (108 to 132 atoms): 388 to 614 s each on 16 vCPUs (AMD EPYC 9755, Intel Xeon).", "rev-vdW-DF2 single point, with a search for lower electronic states, in the DFT code, 4 runs (132 to 133 atoms): 23 to 50 s each on one H100.", "RPBE+D4 single point, with a search for lower electronic states, in the DFT code, 4 runs (132 to 133 atoms): 21 to 47 s each on one H100.", "r²SCAN+rVV10 single point, with a search for lower electronic states, in the DFT code, 3 runs (132 to 133 atoms): 70 to 226 s each on one H100.", "r²SCAN+rVV10 single point, with a search for lower electronic states, in the DFT code, in which at least one calculation stopped for want of memory (133 atoms): 11,204 s on 16 vCPUs (Intel Xeon).", "r²SCAN+rVV10 relaxation (133 atoms): 88 s on one H100."]}